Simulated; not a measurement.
{"material": "amorphous SiO₂/largely crystalline HfO₂ with an oxide layer of W, at 10.9×10¹⁴ cations/cm²", "family": "thinner and thicker dipole layers between amorphous silica and largely crystalline hafnia", "design": {"dopant": "W", "codopant": null, "share": 50, "cations": 12}, "added_cations_1e14_per_cm2": {"W": 10.88}, "method": "Learned potentials made this structure. NEP89 quenched the two films, and PET-MAD relaxed them, and then, with every mass set to 25 u, melted the middle of the stack at 5000 K, held it at 3200 K for 4.5 ps, cooled it to 1400 K in 9 ps and then to 100 K, and relaxed it. r²SCAN at 500 eV (PAW, Γ point, dipole correction) then relaxed it for up to 12 steps, towards 0.12 eV/Å. Atoms tagged 0 stayed where the potentials put them, and those tagged 2 moved as one body. The undoped stacks' and crystalline oxides' values were calculated beforehand in the DFT code, with the same PAW files. A threshold shift is the vacuum step of a blank, which is the same stack with a layer of HfO₂, less this stack's. Each film's order is measured by the strongest Bragg peak of its outermost 12 cations, which is 1 in a perfect crystal. With only that many atoms, even a glass has a sizeable peak by chance. They are mostly atoms that are held during the melt, so either film can be less ordered nearer the layer. A cell counts only if a chain of bonds to oxygen joins the silica to the hafnia. By our own rule, a bond is within 1.25 times the sum of two covalent radii, or 3.1 Å for Ag, Cd, Hg, Tl, Pb, Bi and Po. This test wasn't applied to the blank's cells, or to those of the check against measurements. The blank's layer has as many cations as this one. What HSE06 adds to the blank is taken from a blank with eight.", "check_against_measurements": "At this dose the method failed its check. With La, Al and Y, mean shifts from the blank were 0.37 V off, where predicting no shift gives 0.29, though the three came out in the measured order. From the stack with no layer, which wasn't the check's zero, they were 0.20 V off. The measured values were interpolated or scaled from other doses, and the other elements and quantities are unchecked at this one. No measured shift was compared for W.", "limits": "There is no silicon channel, gate metal or fixed charge, and the layer was put at the interface by hand. The potentials have no explicit long-range electrostatics. PET-MAD's energies favour large dipoles more than r²SCAN's do, so it probably exaggerates differences between layers. The slab's free faces can set its gap. The melt's height is fixed by an assumed volume for each oxide, which the added thickness mostly repeats.", "zero_of_the_shifts": "The blank only adds HfO₂ to HfO₂, which should shift nothing, yet its vacuum step lies 0.41 ± 0.05 V from that of the stack with no layer, for an unknown cause. So the zero of these shifts is unsure by about that much, and those from the blank were mostly more negative than the measured ones. This layer's mean shift is negative from the blank and positive from the stack with no layer, so the calculation doesn't show which way it moves a threshold.", "threshold_shift_of_all_cells_V": {"mean": -0.392, "standard_error": 0.086, "cells": 108, "mean_from_the_stack_with_no_layer": 0.01}, "r2SCAN": {"vacuum_step_hafnia_less_silica_eV": -1.867, "slab_gap_eV": 2.794, "highest_filled_state_shares": {"Si": 0.0, "O": 0.95, "Hf": 0.03, "W": 0.02}, "lowest_empty_state_shares": {"Si": 0.0, "O": 0.39, "Hf": 0.05, "W": 0.57}, "threshold_shift_V": 0.518, "largest_force_left_eV_per_angstrom": 0.076, "dopants": {"W": {"effective_coordination_number": 4.52, "oxygen_bond_angstrom": 1.827, "share_of_its_oxygens_on_Si": 0.16, "share_of_its_oxygens_on_Hf": 0.47}}, "strongest_Bragg_peak_of_the_outermost": {"Hf": 1.0, "Si": 0.48}, "fewest_bonds_to_cut_to_part_the_films": 4, "Si_O_Si_bridges": 44, "oxygens_on_one_Si": 8, "O_O_bonds": 0}, "structure_from_the_learned_potentials": {"cell_angstrom": [10.5, 10.5, 33.0], "elements": "Si O Si Si Si O O O O Si O O Si O O O O O Si O O Si O O Si Si O Si O Si O O O O Si O O Si O Si O O O Si Si O Si Si Si O Si O O O Si O O O O O O O O Si O O O O O Si O O O Hf Hf Hf Hf Hf Hf O Hf O Hf O O O O O Hf Hf O O O O Hf O O O Hf O O O O O Hf O O O O Hf Hf Hf Hf O O O O O O O O Hf O Hf O O O Hf O O O O Hf O O O O Hf O Hf O O Hf O O W W O O W O O O W O O O O O O O O O O O O O O W O O O O W O O W W O O O W W O O O O O O O W W", "tags": "111101100011101111100011001001100010010001111001001111000110010000110111121221211111212122211222211112121211212212112211112112211122112222221222111111111111111111111111111111111111111111111111", "positions_angstrom": [[9.63, 8.287, 11.862], [10.064, 9.861, 11.802], [6.79, 7.912, 11.989], [2.677, 7.921, 9.488], [8.864, 7.868, 6.487], [10.086, 1.988, 12.013], [0.033, 5.601, 14.809], [5.533, 2.681, 6.824], [7.373, 4.471, 6.184], [2.384, 2.802, 9.04], [4.085, 8.946, 16.39], [9.243, 3.857, 10.407], [5.233, 5.462, 11.871], [10.433, 10.126, 8.715], [3.383, 9.391, 9.524], [8.84, 1.094, 9.966], [9.473, 7.802, 10.312], [3.224, 1.598, 9.757], [8.098, 7.43, 9.534], [9.747, 3.645, 5.535], [7.304, 3.575, 8.628], [9.928, 2.061, 5.915], [5.521, 1.32, 13.04], [8.223, 8.217, 12.639], [4.35, 5.27, 8.944], [6.373, 3.944, 7.334], [2.134, 6.123, 13.311], [0.784, 9.171, 7.703], [3.167, 4.187, 8.825], [2.326, 3.308, 16.179], [4.202, 6.683, 12.042], [6.188, 0.344, 5.805], [8.029, 0.079, 7.651], [1.421, 7.861, 8.388], [0.032, 3.355, 11.231], [2.064, 2.247, 7.576], [4.922, 0.519, 8.158], [6.126, 0.181, 12.071], [10.311, 8.581, 6.566], [8.949, 4.845, 6.317], [3.718, 6.763, 9.023], [0.336, 4.504, 12.341], [5.848, 9.128, 12.549], [8.51, 4.504, 9.166], [4.186, 0.311, 9.56], [1.906, 10.106, 7.02], [2.13, 1.106, 6.443], [9.198, 0.719, 11.512], [5.07, 1.144, 6.658], [5.334, 5.141, 7.675], [2.809, 7.323, 12.464], [6.554, 6.325, 12.268], [5.359, 0.329, 10.664], [7.824, 5.861, 9.665], [7.746, 10.481, 6.045], [3.649, 1.097, 5.859], [9.071, 6.394, 5.812], [5.162, 4.979, 10.327], [4.981, 4.144, 12.794], [9.815, 1.931, 7.544], [0.899, 1.515, 5.444], [0.017, 7.219, 12.668], [9.45, 4.824, 7.874], [9.256, 0.728, 8.483], [8.181, 7.773, 7.972], [7.981, 8.925, 5.605], [1.901, 4.812, 16.563], [7.712, 0.509, 12.119], [8.751, 1.072, 5.328], [0.547, 5.81, 13.285], [6.883, 8.142, 10.354], [1.164, 3.11, 10.082], [9.889, 6.002, 21.945], [6.964, 9.026, 27.243], [3.657, 9.83, 23.635], [8.714, 6.441, 26.144], [5.212, 1.19, 26.142], [3.541, 4.813, 23.372], [5.212, 6.439, 26.145], [3.402, 6.728, 19.073], [8.445, 2.266, 21.821], [8.841, 2.987, 20.053], [0.198, 3.168, 19.518], [3.511, 7.859, 22.71], [1.711, 10.32, 27.613], [8.679, 3.656, 23.529], [10.467, 5.033, 25.665], [1.474, 6.326, 23.963], [10.463, 9.028, 27.244], [1.712, 6.44, 26.149], [10.46, 10.282, 25.66], [1.572, 0.989, 24.056], [0.652, 0.264, 21.819], [3.461, 10.277, 25.658], [10.463, 3.776, 27.246], [6.964, 2.303, 25.854], [1.71, 2.626, 27.669], [5.217, 6.106, 23.958], [5.501, 7.438, 21.996], [7.501, 8.523, 21.848], [6.751, 3.379, 21.924], [8.714, 7.877, 27.671], [3.219, 2.639, 17.349], [5.212, 10.318, 27.614], [7.092, 10.095, 23.516], [10.464, 7.558, 25.854], [8.875, 6.304, 16.798], [4.449, 4.194, 19.03], [8.711, 10.319, 27.618], [4.728, 9.09, 18.559], [8.714, 1.19, 26.143], [3.463, 9.026, 27.242], [5.133, 2.07, 22.223], [1.713, 7.88, 27.672], [5.083, 3.554, 23.762], [8.46, 8.177, 18.684], [6.965, 10.276, 25.658], [3.462, 7.552, 25.856], [5.485, 8.868, 23.504], [2.813, 9.888, 18.988], [5.237, 0.846, 24.027], [6.827, 4.661, 23.537], [10.462, 2.31, 25.851], [1.831, 2.076, 22.344], [8.751, 0.378, 20.576], [6.964, 7.553, 25.855], [8.71, 5.068, 27.615], [10.482, 10.038, 23.592], [8.847, 0.867, 23.777], [8.704, 8.747, 23.971], [5.213, 2.626, 27.668], [3.459, 5.025, 25.662], [10.446, 4.646, 23.448], [9.794, 0.345, 15.416], [6.96, 5.027, 25.66], [3.462, 2.303, 25.855], [5.211, 5.067, 27.618], [3.462, 3.774, 27.245], [8.714, 2.627, 27.671], [1.71, 1.192, 26.14], [3.47, 0.642, 22.155], [5.213, 7.877, 27.669], [6.963, 3.774, 27.243], [1.713, 5.069, 27.625], [3.006, 8.604, 13.466], [4.822, 2.255, 18.366], [1.425, 10.281, 20.034], [0.033, 9.756, 19.136], [6.518, 5.299, 16.841], [0.218, 5.71, 16.715], [1.759, 3.737, 23.709], [6.349, 2.777, 17.709], [4.552, 5.628, 21.495], [7.454, 6.657, 17.965], [6.828, 0.888, 22.045], [6.579, 9.956, 19.147], [1.68, 1.663, 20.169], [1.794, 4.454, 19.694], [4.796, 0.545, 17.834], [0.937, 2.505, 15.796], [7.193, 6.172, 22.186], [3.427, 3.31, 21.873], [8.55, 0.575, 17.666], [1.592, 9.758, 15.695], [5.657, 2.96, 15.154], [0.09, 3.089, 21.878], [4.946, 8.414, 20.426], [3.657, 0.831, 14.674], [8.72, 7.321, 22.633], [5.996, 7.704, 17.773], [7.399, 5.759, 19.409], [1.838, 8.642, 20.948], [3.144, 3.434, 14.798], [1.721, 7.504, 22.404], [10.372, 8.302, 22.348], [5.025, 1.906, 20.112], [3.151, 9.645, 15.045], [3.393, 5.262, 19.976], [2.186, 5.901, 21.678], [8.724, 6.175, 24.104], [0.245, 1.689, 18.126], [4.218, 2.567, 13.546], [9.905, 1.659, 16.48], [10.249, 4.457, 17.985], [8.57, 2.855, 16.127], [0.86, 7.136, 17.364], [3.016, 2.284, 12.387], [2.131, 7.7, 11.019], [1.746, 8.94, 23.804], [7.611, 4.672, 14.405], [7.009, 3.888, 15.789], [8.34, 10.015, 19.075]]}, "structure_after_r2SCAN": {"cell_angstrom": [10.5, 10.5, 33.0], "elements": "Si O Si Si Si O O O O Si O O Si O O O O O Si O O Si O O Si Si O Si O Si O O O O Si O O Si O Si O O O Si Si O Si Si Si O Si O O O Si O O O O O O O O Si O O O O O Si O O O Hf Hf Hf Hf Hf Hf O Hf O Hf O O O O O Hf Hf O O O O Hf O O O Hf O O O O O Hf O O O O Hf Hf Hf Hf O O O O O O O O Hf O Hf O O O Hf O O O O Hf O O O O Hf O Hf O O Hf O O W W O O W O O O W O O O O O O O O O O O O O O W O O O O W O O W W O O O W W O O O O O O O W W", "tags": "111101100011101111100011001001100010010001111001001111000110010000110111121221211111212122211222211112121211212212112211112112211122112222221222111111111111111111111111111111111111111111111111", "positions_angstrom": [[9.592, 8.333, 11.849], [10.034, 9.9, 11.812], [6.752, 7.961, 11.977], [2.675, 7.919, 9.47], [8.864, 7.868, 6.487], [10.071, 2.019, 12.016], [-0.102, 5.584, 14.701], [5.533, 2.681, 6.824], [7.373, 4.471, 6.184], [2.384, 2.802, 9.04], [3.862, 8.956, 16.253], [9.227, 3.858, 10.396], [5.196, 5.51, 11.858], [10.433, 10.126, 8.715], [3.386, 9.384, 9.537], [8.834, 1.101, 9.964], [9.436, 7.853, 10.303], [3.207, 1.584, 9.743], [8.073, 7.444, 9.53], [9.747, 3.645, 5.535], [7.304, 3.575, 8.628], [9.928, 2.061, 5.915], [5.45, 1.369, 13.028], [8.187, 8.262, 12.626], [4.35, 5.27, 8.944], [6.373, 3.944, 7.334], [2.079, 6.171, 13.317], [0.784, 9.171, 7.703], [3.167, 4.187, 8.825], [2.112, 3.28, 15.994], [4.151, 6.716, 12.038], [6.188, 0.344, 5.805], [8.029, 0.079, 7.651], [1.421, 7.861, 8.388], [0.025, 3.362, 11.2], [2.064, 2.247, 7.576], [4.922, 0.519, 8.158], [6.095, 0.234, 12.073], [10.311, 8.581, 6.566], [8.949, 4.845, 6.317], [3.718, 6.763, 9.023], [0.358, 4.536, 12.269], [5.822, 9.18, 12.55], [8.501, 4.516, 9.16], [4.179, 0.31, 9.553], [1.906, 10.106, 7.02], [2.13, 1.106, 6.443], [9.171, 0.757, 11.519], [5.07, 1.144, 6.658], [5.334, 5.141, 7.675], [2.743, 7.341, 12.426], [6.503, 6.379, 12.271], [5.352, 0.358, 10.655], [7.822, 5.872, 9.677], [7.746, 10.481, 6.045], [3.649, 1.097, 5.859], [9.071, 6.394, 5.812], [5.162, 5.002, 10.326], [4.902, 4.191, 12.77], [9.815, 1.931, 7.544], [0.899, 1.515, 5.444], [-0.022, 7.249, 12.631], [9.45, 4.824, 7.874], [9.256, 0.728, 8.483], [8.181, 7.773, 7.972], [7.981, 8.925, 5.605], [1.673, 4.751, 16.49], [7.678, 0.578, 12.127], [8.751, 1.072, 5.328], [0.501, 5.833, 13.223], [6.85, 8.161, 10.34], [1.146, 3.103, 10.056], [9.562, 5.909, 21.669], [6.673, 8.952, 26.996], [3.383, 9.782, 23.383], [8.423, 6.368, 25.897], [4.921, 1.116, 25.894], [3.25, 4.752, 23.149], [4.921, 6.366, 25.898], [3.076, 6.637, 18.868], [8.153, 2.226, 21.591], [8.514, 2.942, 19.827], [-0.119, 3.168, 19.309], [3.249, 7.838, 22.416], [1.42, 10.247, 27.365], [8.373, 3.61, 23.288], [10.176, 4.96, 25.417], [1.191, 6.267, 23.717], [10.172, 8.955, 26.996], [1.421, 6.366, 25.901], [10.169, 10.209, 25.412], [1.309, 0.916, 23.818], [0.45, 0.174, 21.601], [3.17, 10.204, 25.41], [10.172, 3.703, 26.998], [6.673, 2.23, 25.606], [1.42, 2.553, 27.422], [4.901, 6.038, 23.732], [5.233, 7.396, 21.708], [7.245, 8.459, 21.57], [6.438, 3.322, 21.688], [8.423, 7.804, 27.424], [3.019, 2.571, 17.128], [4.921, 10.245, 27.367], [6.814, 10.031, 23.255], [10.173, 7.485, 25.606], [8.72, 6.448, 16.556], [4.204, 4.166, 18.791], [8.42, 10.246, 27.371], [4.611, 9.196, 18.299], [8.423, 1.117, 25.896], [3.172, 8.953, 26.995], [4.849, 2.011, 21.974], [1.422, 7.806, 27.425], [4.781, 3.478, 23.537], [8.356, 8.262, 18.5], [6.674, 10.203, 25.411], [3.171, 7.479, 25.609], [5.213, 8.819, 23.228], [2.721, 9.95, 18.835], [4.943, 0.781, 23.769], [6.511, 4.586, 23.305], [10.172, 2.237, 25.603], [1.538, 2.034, 22.114], [8.61, 0.343, 20.41], [6.673, 7.479, 25.607], [8.419, 4.995, 27.368], [10.208, 9.969, 23.345], [8.572, 0.794, 23.529], [8.409, 8.674, 23.716], [4.922, 2.553, 27.42], [3.168, 4.952, 25.415], [10.154, 4.598, 23.207], [9.538, 0.37, 15.103], [6.67, 4.953, 25.412], [3.171, 2.23, 25.607], [4.92, 4.994, 27.37], [3.171, 3.701, 26.998], [8.424, 2.554, 27.424], [1.419, 1.118, 25.893], [3.182, 0.556, 21.876], [4.922, 7.804, 27.421], [6.672, 3.701, 26.996], [1.422, 4.996, 27.377], [2.884, 8.671, 13.371], [4.653, 2.277, 18.127], [1.273, 10.272, 19.829], [-0.07, 9.864, 18.819], [6.347, 5.364, 16.724], [0.05, 5.742, 16.603], [1.463, 3.677, 23.477], [6.223, 2.854, 17.616], [4.274, 5.58, 21.273], [7.32, 6.74, 17.741], [6.549, 0.824, 21.786], [6.436, 10.042, 18.953], [1.4, 1.647, 19.964], [1.531, 4.357, 19.504], [4.726, 0.597, 17.495], [0.749, 2.471, 15.534], [6.885, 6.114, 21.998], [3.147, 3.25, 21.648], [8.411, 0.591, 17.411], [1.383, 9.86, 15.552], [5.425, 3.004, 15.133], [-0.214, 3.026, 21.658], [4.766, 8.36, 20.117], [3.497, 0.888, 14.553], [8.438, 7.244, 22.37], [5.91, 7.836, 17.507], [7.287, 5.912, 19.228], [1.535, 8.535, 20.65], [2.945, 3.48, 14.63], [1.466, 7.467, 22.156], [10.108, 8.217, 22.129], [4.729, 1.839, 19.857], [2.952, 9.718, 14.926], [3.114, 5.186, 19.768], [1.892, 5.839, 21.453], [8.493, 6.122, 23.857], [0.026, 1.817, 17.864], [4.105, 2.613, 13.448], [9.693, 1.652, 16.208], [9.942, 4.593, 17.897], [8.4, 2.906, 15.909], [0.724, 7.159, 17.236], [2.966, 2.33, 12.231], [2.08, 7.681, 10.977], [1.48, 8.866, 23.568], [7.345, 4.693, 14.27], [6.813, 3.93, 15.689], [8.193, 10.064, 18.862]]}, "notes_on_the_results": {"note": "This is one small cell. Its step scatters from cell to cell by 0.6 to 1.2 V, depending on the layer, so only the mean of many is a prediction. A state's shares are as the DFT code divides it among the atoms, and another division would give other shares. In 25 of the 108 cells in the mean, cutting 3 bonds or fewer would part the two films. The other 83 have a mean shift of −0.36 ± 0.10 V."}, "run_times": ["melt and quench of 2 cells with the learned potential PET-MAD, 64 runs (192 atoms): 2,823 to 6,207 s each on 4 vCPUs (AMD EPYC, Intel Xeon).", "r²SCAN relaxation, 128 runs (192 atoms): 179 to 1,510 s each on 16 vCPUs (AMD EPYC, Intel Xeon).", "HSE06 single point, 4 runs (192 atoms): 663 to 1,367 s each on 16 vCPUs (AMD EPYC, Intel Xeon)."]}